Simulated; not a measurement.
{"formula": "La2MnC2", "space_group": "C2/m", "property": "plasma frequency and Fermi velocity", "method": {"name": "r²SCAN", "program": "The DFT code and BoltzTraP2 26.3.1", "known_error": "In our tests on 28 metals, its plasma frequencies missed the measured ones by 13% in the median and were mostly too high, most of all in the magnets Fe and FeSn, at 1.7 and 2.6 times the measured."}, "notes": ["BoltzTraP2 interpolated the bands from 3384 irreducible k-points. The sums over the Fermi surface are at 300 K, without spin–orbit coupling. The plasma frequency is Drude's, unscreened. All electrons are taken to have one mean free path λ, which isn't calculated. Correlations that make electrons heavier are left out.", "These are the figures of the magnetic order that is given, and can change much with that order.", "The remaining notes are on the crystal's structure and ground state.", "r²SCAN can give a metal moments that are too large, or that the real one lacks, and can choose the wrong order."], "structure": {"cell": {"a": 11.474, "b": 5.485, "c": 6.822, "beta": 121.91}, "sites": [["La", "4i", 0.0394, 0, 0.2919], ["La", "4i", 0.3141, 0, 0.8642], ["Mn", "4i", 0.3721, 0, 0.3707], ["C", "4i", 0.1935, 0, 0.1341], ["C", "4i", 0.4942, 0, 0.7058]], "relaxed_in": "r²SCAN", "starting_structure": "a calculated one from the Alexandria database"}, "values": {"plasma_frequency_eV": 1.54, "rms_fermi_velocity_1e5_m_per_s": 2.24, "resistivity_times_mean_free_path_1e-16_ohm_m2": 50.9, "lowest_plasma_frequency_eV": 0.87, "highest_plasma_frequency_eV": 1.96, "resistivity_times_mean_free_path_along_best_axis_1e-16_ohm_m2": 32.5, "resistivity_times_mean_free_path_along_worst_axis_1e-16_ohm_m2": 131}, "ground_state": {"method": "r²SCAN", "program": "dft", "energy_above_hull_meV_per_atom": 95, "magnetic_order": "antiferromagnetic"}, "notes_on_the_results": {"notes": ["The plasma frequency is 1.96 eV along b, 1.58 at 6° from a and 0.87 at 6° from the normal to the ab plane, with a root mean square of 1.54. On their own k-mesh, these sums have 0.33 states per eV and atom at the Fermi level.", "The resistivity times λ is 32.5 × 10⁻¹⁶ Ω m² along b, 48.8 at 6° from a and 131 at 6° from the normal to the ab plane, with a harmonic mean of 50.9."]}, "run_times": {"this_property": ["r²SCAN single point with band energies, 17 runs (20 atoms, 252 k-points, spin-polarised): from 52 s (bands at 66 k-points) to 2.0 min (bands at 483 k-points) on 16 vCPUs (AMD EPYC), summing to 29 min.", "BoltzTraP2, band interpolation and Boltzmann transport, 4 runs (20 atoms, 16 bands): from 4 s (66 irreducible k-points) to 11 s (1,183 irreducible k-points) on 4 vCPUs (AMD EPYC), summing to 24 s.", "BoltzTraP2, band interpolation and Boltzmann transport (20 atoms, 16 bands, 3,384 irreducible k-points): 34 s on 32 vCPUs (AMD EPYC).", "Together these used 8.1 vCPU-hours."]}}